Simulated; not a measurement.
{"formula": "NaLiReCl6", "space_group": "P-31c", "property": "orbital make-up of the electronic states", "method": {"name": "r²SCAN, with Löwdin's projections of the states", "program": "our DFT code", "known_error": "In our tests on 61 crystals, our DFT code and VASP agreed within 0.05 eV on a centre and 1 point on a share nine times in ten, but another choice of orbitals often changes a share by 10 to 60% of itself, and typically moves a centre by 0.1 eV, or by 0.3 for an early metal's d and 0.7 for a metal's p."}, "notes": ["Our DFT code projects the states on free atoms' orbitals, made orthogonal by Löwdin's method, and our own script averages over energy, so counts and shares are approximate.", "A shell's centre is the mean energy of the middle 80% of its filled states, over all its element's atoms, and its marks are the means around their 10% and 90% points. Its count includes its share of the bonds, so a formally empty shell has one too.", "Energies are from the valence-band top, and states are counted down to −12 eV, or −17 for Cl 3p. A shell may have gaps between its marks, so its centre is a mean and needn't be a level. Weight in a distant band can pull a mark far out, and the centre too.", "The shares of the highest filled and the lowest empty state are means over any states that are degenerate with them. Those within 0.3 eV can differ, since a flatter band nearby can outweigh that state.", "The rest of the states lies in shells that aren't named, such as most elements' outer s, or in no orbital, as between the atoms. Most metals' empty p shells aren't projected on, so their neighbours' counts and shares take in part of that weight.", "These states are calculated without spin–orbit coupling, which would split Re 5d.", "The remaining notes are on the crystal's structure and ground state.", "With spin–orbit coupling a gap in r²SCAN is usually too narrow, so it needn't be nearer the real one than the gap without.", "The magnetic orders were compared without spin–orbit coupling, which is strong on Re, and can change which is lowest.", "r²SCAN can choose the wrong magnetic order, or give one to a crystal that really has none."], "caution": "The crystal's structure or ground state is in some doubt; see the notes after the results.", "values": {"filled_shells": {"Re 5d": {"electrons_per_atom": 4.9, "centre_eV": -3.01, "lower_mark_eV": -4.8, "upper_mark_eV": -0.1}, "Cl 3p": {"electrons_per_atom": 5.5, "centre_eV": -2.79, "lower_mark_eV": -4.7, "upper_mark_eV": -1.4}}, "shares_within_0.3_eV_of_the_valence_band_top_percent": {"Re 5d": 54, "Cl 3p": 44, "the rest": 2}, "shares_within_0.3_eV_of_the_conduction_band_bottom_percent": {"Re 5d": 76, "Cl 3p": 20, "the rest": 4}, "shares_of_the_highest_filled_state_percent": {"Re 5d": 51, "Cl 3p": 47, "the rest": 1}, "shares_of_the_lowest_empty_state_percent": {"Re 5d": 77, "Cl 3p": 17, "the rest": 6}}, "structure": {"cell": {"a": 6.351, "c": 12.081}, "sites": [["Na", "2b", 0, 0, 0], ["Li", "2c", "1/3", "2/3", 0.25], ["Re", "2d", "2/3", "1/3", 0.25], ["Cl", "12i", 0.0211, 0.3698, 0.6371]], "relaxed_in": "r²SCAN", "starting_structure": "a calculated one from the Alexandria database"}, "ground_state": {"method": "r²SCAN", "program": "our DFT code", "energy_above_hull_meV_per_atom": 0, "magnetic_order": "antiferromagnetic"}, "notes_on_the_results": {"notes": ["The remaining notes are on the crystal's structure and ground state.", "The ground state's band edges weren't searched for again with spin–orbit coupling, so its gap with that may be too wide.", "Without a U, the gap in r²SCAN of a compound with moments on an open d shell can be several times too narrow."]}, "run_times": {"this_property": ["Our DFT code, r²SCAN single point with density of states (36 atoms, 36 k-points, 225-point k-mesh for the density of states, spin-polarised): 2.9 min on 16 vCPUs (Intel Xeon)."]}}